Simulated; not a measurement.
{"formula": "SrCaPdSi3", "space_group": "Fmmm", "property": "Bader charges", "method": {"name": "r²SCAN, with Bader's analysis of the density", "program": "our DFT code", "known_error": "In our tests on over 100 crystals, our DFT code's and VASP's mean charges of an element differed by 0.01 e in the median, and by about 0.3 e at most, in perchlorates, where our DFT code's match a calculation with all the electrons."}, "notes": ["A Bader charge is not an oxidation state: in a salt it's usually smaller, and in an alloy it also counts how the atoms share the space.", "Our own script averages the atoms' charges, and gives any maximum of the density on a bond between two like atoms of a non-metal or metalloid to those atoms.", "Electrons between the atoms, as in an electride, count as an atom's unless the density has a maximum there."], "structure": {"cell": {"a": 8.245, "b": 8.919, "c": 14.353}, "sites": [["Sr", "8f", 0.25, 0.25, 0.25], ["Ca", "8h", 0, 0.2468, 0], ["Pd", "8i", 0, 0, 0.1658], ["Si", "8i", 0, 0, 0.3358], ["Si", "16n", 0.2488, 0, 0.4187]], "relaxed_in": "r²SCAN", "starting_structure": "a calculated one from the Open Quantum Materials Database"}, "values": {"mean_charges_e": {"Sr": 1.39, "Ca": 1.42, "Pd": -1.11, "Si": -0.57}, "mean_basin_volumes_Å3": {"Sr": 18.5, "Ca": 14.5, "Pd": 26.3, "Si": 24.2}}, "ground_state": {"method": "r²SCAN", "program": "our DFT code", "energy_above_hull_meV_per_atom": 18, "magnetic_order": "none"}, "run_times": {"this_property": ["Our DFT code, r²SCAN single point with Bader charges (12 atoms, 360 k-points): 6 s on 16 vCPUs (AMD EPYC)."]}}